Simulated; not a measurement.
{"formula": "MgAuF6", "space_group": "R-3", "property": "band gap and magnetic moments under pressure", "method": {"name": "r²SCAN, from cells of slightly less and more volume with the shape and atoms relaxed, at 0 K", "program": "dft", "known_error": "In our tests of r²SCAN on nine mostly stiff crystals without moments, the gap's dE/d ln V was on average 1.0 eV from the measured one and its dE/dP 7 meV per GPa, though a soft crystal's error per GPa can be many times that, and those tests say nothing of a magnet's slopes."}, "notes": ["The slopes leave out spin–orbit coupling, which can change them.", "The remaining notes are on the crystal's structure and ground state.", "r²SCAN can choose the wrong magnetic order, or give one to a crystal that really has none."], "caution": "Some of these results are doubtful; see the notes after them.", "structure": {"cell": {"a": 5.019, "c": 13.962}, "sites": [["Mg", "3a", 0, 0, 0], ["Au", "3b", 0, 0, 0.5], ["F", "18f", 0.0001, 0.3526, 0.7492]], "relaxed_in": "r²SCAN", "starting_structure": "a calculated one from the Alexandria database"}, "values": {"gap_slope_with_pressure_meV_per_GPa": -10.1, "gap_slope_with_log_volume_eV": 0.32, "least_direct_gap_slope_with_log_volume_eV": 0.84, "log_moment_slope_with_log_volume": 0.0, "hydrostatic_bulk_modulus_GPa": 31.7}, "ground_state": {"method": "r²SCAN", "program": "dft", "energy_above_hull_meV_per_atom": 66, "band_gap_eV": 1.05, "band_gap_with_spin_orbit_eV": 1.03, "magnetic_order": "ferromagnetic", "kind_of_order_is_decided_in_this_method": false}, "notes_on_the_results": {"notes": ["With 2% less and more volume (steps of 0.02 in ln V), and the shape and atoms relaxed, in the same magnetic order, the pressure changes by +0.69 and −0.58 GPa, which is a bulk modulus of 31.7 GPa. Each 1% of volume changes a by 0.52% and c by −0.03%.", "The r²SCAN gap changes by −6 meV when squeezed and by +7 meV when stretched, so dE/d ln V is 0.32 eV and dE/dP is −10.1 meV per GPa.", "The least direct gap changes by −16 meV when squeezed and by +17 meV when stretched, so its dE/d ln V is 0.84 eV and its dE/dP is −26.5 meV per GPa.", "The integral of the spin density's size, which is 0.14 μB per atom, changes by 0.00% when squeezed and by 0.00% when stretched, so d ln m/d ln V is 0.00. The net moment doesn't change.", "A slope of under 1 eV in the volume is within the method's error, so even its sign is unsure.", "The remaining notes are on the crystal's structure and ground state.", "The magnetic order is undecided, since the lowest states are too close to rank with confidence.", "A distortion to a lower symmetry strains the crystal by up to 2.7% and shifts atoms by up to 0.08 Å, which is averaged out in the structure that is given.", "Without a U, the gap in r²SCAN of a compound with moments on an open d shell can be several times too narrow."]}, "run_times": {"this_property": ["r²SCAN relaxation in a fixed cell, 9 runs (8 atoms, 448 k-points, spin-polarised): from 17 s (1 step) to 52 s (6 steps) on 16 vCPUs, summing to 5.2 min.", "r²SCAN single point with band energies, 3 runs (8 atoms, 448 k-points, spin-polarised): from 12 s (bands at 157 k-points) to 22 s (bands at 158 k-points) on 16 vCPUs, summing to 47 s.", "Together these used 95 vCPU-minutes."]}}